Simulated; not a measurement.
{"formula": "ScZrVNi3", "space_group": "R3m", "property": "magnetic ground state among collinear orders", "method": {"name": "r²SCAN", "program": "dft", "known_error": "On metals of V to Ni other than oxides and halides in our tests, it told rightly whether a magnet has a net moment or is an antiferromagnet in 82 of 96, made strong magnets' net moments 14% too large on average, and gave moments to 13 of 22 that have no magnetic order. Its competing phases and elements may have used any of our builds. Put on one zero, their energies agreed within 0.13 meV per atom in nine of ten, but about one magnetic run in fifty ended in another state."}, "notes": ["The moments are spins alone, and a site's is that within a sphere whose radius is about 0.4 of its atom's shortest bond.", "Moments that are too large can reverse the polarisation's sign, as they do in iron.", "In our tests r²SCAN made most magnetic metals' net moments too large, a few by over half. A weak moment can be several times too large, and even a large one may not be real."], "caution": "Some of these results are doubtful; see the notes after them.", "values": {"magnetic_order": "ferromagnetic", "kind_of_order_is_decided_in_this_method": true, "net_moment_μB_per_formula_unit": 1.51, "magnetisation_T": 0.2, "site_moments_μB": {"Zr": 0.05, "V": 0.79, "Ni": 0.22}, "spin_polarisation_at_fermi_level_percent": -15, "list_of_orders": [{"order": "parallel spins", "energy_meV_per_magnetic_atom": 0}, {"order": "spins opposed in half of the V–V pairs at 4.89 Å", "energy_meV_per_magnetic_atom": 15.3}, {"order": "spins opposed in 2/3 of the V–V pairs at 4.89 Å", "energy_meV_per_magnetic_atom": 28}, {"order": "spins opposed in all of the V–V pairs at 4.89 Å", "energy_meV_per_magnetic_atom": 35}]}, "structure": {"cell": {"a": 5.029, "c": 11.801}, "sites": [["Sc", "3a", 0, 0, 0], ["Zr", "3a", 0, 0, 0.2559], ["V", "3a", 0, 0, 0.628], ["Ni", "9b", 0.1667, 0.8333, 0.4608]], "relaxed_in": "r²SCAN", "starting_structure": "a calculated one from the Materials Project"}, "ground_state": {"method": "r²SCAN", "program": "dft", "energy_above_hull_meV_per_atom": 80}, "notes_on_the_results": {"notes": ["By their coarse meshes of k-points, the list's energies can be several meV off.", "The polarisation is averaged over about 0.1 eV, and is negative since it favours the minority spin.", "This is the lowest state found from six collinear starts. The list's distances and energies, per V, are from rougher runs with fewer k-points, on the structure relaxed from parallel spins. With the two compared states relaxed and with the full k-points, the best other state of short period (spins opposed in 2/3 of the pairs at 4.89 Å) lies 28 meV per V higher. An order that turns over less often, as with two layers up and two down, or unevenly, as with one spin in four, lies closer to parallel spins, at +13.2 meV per V with the full k-points, but isn't counted as the best other state. The list leaves out further states, from +39 up."]}}